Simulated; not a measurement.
{"formula": "Ce3AmZr4O14", "space_group": "R-3m", "property": "relaxed structure and formation energy", "method": {"name": "r²SCAN+U (U = 1 eV on Ce)", "program": "dft", "known_error": "On oxides and halides of Ce and uranium in our tests, it missed measured formation enthalpies by 0.04 eV per atom on average."}, "notes": ["One compound that might be among its lowest competing phases, Ce₅Am₁₁O₂₄ (structure by analogy, space group P1, with 40 atoms in its primitive cell), went uncalculated, so the energy above the hull may be too low.", "DFT took every step of the relaxation. No distortion of lower symmetry was looked for, except any that an order of spins or orbitals brings, so the crystal may be unstable against one.", "The values with spin–orbit coupling rest on a further run, with no atom moved and the spins started along c. All the others leave it out.", "The hull is built from a list of measured and predicted phases of these elements, in the same method. Most of those were relaxed by a learned potential and then loosely by DFT, which in a few left the potential's cell as it was.", "The energies of the metals with a U, and of O₂, F₂ and Cl₂, each have a shift that is fitted to measured formation enthalpies.", "The density takes Am's mass number as 243.", "A label such as Zr1 counts that element's sites, in the structure's order.", "Our list of phases has no other structure of this formula, so none was compared.", "Nearly all the compounds of Am from which the hull is built are copies of like elements' compounds, so a missing competing phase is likelier than usual.", "A partly filled 5f shell has several states in r²SCAN, and a calculation can end in one that is up to 0.1 eV per atom above the lowest, with another gap and another ranking of the magnetic orders. In our tests against measurement, r²SCAN bound trivalent americium too weakly, by about 0.8 eV for each Am atom, and tetravalent by 0.4. So it can make americium divalent where it really isn't.", "The moments on americium are the spins alone, without the orbital moment. In trivalent americium, the usual kind, the orbital moment cancels the spin, so americium may really have no moment.", "Americium has no stable isotope, so this crystal is radioactive.", "The electrons with a U may settle in several states, and this is the lowest that a search found in this cell. The moment on Ce is the spin alone, without the orbital moment, which opposes the spin and is usually larger.", "Its two gaps alone don't show whether spin–orbit coupling has inverted the bands.", "The formation energy isn't corrected for spin–orbit coupling.", "r²SCAN+U can choose the wrong magnetic order, or give one to a crystal that really has none."], "caution": "Some of these results are doubtful; see the notes after them.", "values": {"formation_energy_eV_per_atom": -3.826, "energy_above_hull_meV_per_atom": 0, "band_gap_eV": 0.21, "gap_is_direct": false, "least_direct_gap_eV": 0.23, "density_g_per_cm3": 6.73, "volume_Å3_per_atom": 14.04, "magnetic_order": "ferromagnetic", "kind_of_order_is_decided_in_this_method": false, "net_moment_μB_per_formula_unit": 9.0, "band_gap_with_spin_orbit_eV": 0.29, "dimensions_of_bonding": 3, "is_polar": false, "nearest_neighbours_Å": {"Zr–O": 2.1, "Am–O": 2.31, "Ce–O": 2.33}, "neighbours": {"Ce": "8 O (2 at 2.33 and 6 at 2.61 Å)", "Am": "8 O (2 at 2.31 and 6 at 2.60 Å, the nearest two 180° apart)", "Zr1 and Zr2": "6 O at 2.10 Å [ZrO₆ octahedron, angles 82 to 98°]", "O1": "1 Am at 2.31 Å and 3 Ce at 2.33 Å", "O2": "2 Zr at 2.10 Å (130° apart) and 2 Ce at 2.61 Å", "O3": "2 Zr at 2.10 Å (129° apart), 1 Am at 2.60 Å and 1 Ce at 2.61 Å"}, "shortest_distances_of_other_pairs_Å": {"Ce–Ce": 3.79, "Ce–Zr": 3.79, "Am–Zr": 3.79, "Zr–Zr": 3.79, "Ce–Am": 3.8}, "lowest_mixture_of_other_formulas": [{"formula": "Ce2Zr2O7", "space_group": "Fd-3m", "share_of_atoms": 0.75, "formation_energy_eV_per_atom": -3.888, "structure_is_from": "the Materials Project"}, {"formula": "Am2Zr2O7", "space_group": "Fd-3m", "share_of_atoms": 0.25, "formation_energy_eV_per_atom": -3.639, "structure_is_by_analogy": true}], "energy_above_that_mixture_meV_per_atom": 0}, "structure": {"cell": {"a": 7.58, "c": 18.626}, "sites": [["Ce", "9d", 0.5, 0, 0.5], ["Am", "3a", 0, 0, 0], ["Zr", "3b", 0, 0, 0.5], ["Zr", "9e", 0.5, 0, 0], ["O", "6c", 0, 0, 0.1239], ["O", "18h", 0.1389, 0.8611, 0.4443], ["O", "18h", 0.1395, 0.8605, 0.6945]], "relaxed_in": "r²SCAN+U (U = 1 eV on Ce)", "before_relaxation": {"source": "a guess, made by putting other elements into another crystal's structure, with its cell estimated from like compounds, by learned potentials and a fit to DFT's volumes", "space_group": "R-3m", "cell": {"a": 7.581, "c": 18.574}, "sites": [["Ce", "9d", 0.5, 0, 0.5], ["Am", "3a", 0, 0, 0], ["Zr", "3b", 0, 0, 0.5], ["Zr", "9e", 0.5, 0, 0], ["O", "6c", 0, 0, 0.1257], ["O", "18h", 0.1396, 0.8604, 0.4447], ["O", "18h", 0.1403, 0.8597, 0.6946]]}}, "notes_on_the_results": {"notes": ["Through its 8 O, Ce shares edges with 4 Ce, 2 Am and 6 Zr. Through its 8 O, Am shares edges with 6 Ce and 6 Zr. Through its 6 O, Zr1 shares edges with 6 Ce, and corners with 6 Zr (Zr–O–Zr 130°). Through its 6 O, Zr2 shares edges with 4 Ce and 2 Am, and corners with 6 Zr (Zr–O–Zr 129 to 130°).", "The formation energy is relative to Ce's fitted energy, distorted double hcp Am (antiferromagnetic in r²SCAN, unlike the real metal), ω-Zr (not its usual form) and O₂'s fitted energy.", "The relaxed crystal is itself among the listed phases, one built by analogy with a form of La₃NdZr₄O₁₄.", "The magnetic order is undecided, since the lowest states are too close to rank with confidence.", "Occupations of the f shells' natural orbitals, out of 1 for each spin, with U = 1 eV on Ce: Ce, majority 0.98, 0.05, 0.03, 0.02 × 2, 0.01 × 2 and minority 0.04, 0.02, 0.01 × 4, 0.00.", "The band gap is indirect, from Γ to the zone-boundary point k = (0, 0, 1.5). Both edges of the gap belong to the majority spin. The least direct gap within one spin lies at the zone-boundary point k = (0, 0, 1.5). r²SCAN puts the filled 5f levels of americium too high and the empty ones too low, so the real gap may be much wider than r²SCAN's, as it was by 1.5 to 2 eV in our tests of three dioxides. Here k is in the reciprocal axes of the conventional cell."]}, "run_times": {"relaxation_and_ground_state": ["r²SCAN+U single point, 6 runs (22 atoms, spin-polarised): from 56 s (16 k-points, light settings) to 2.3 min (4×4×4 k-mesh, light settings) on 4 vCPUs (Intel Xeon), summing to 10 min.", "r²SCAN+U single point, 10 runs (spin-polarised): from 33 s (22 atoms, 4×4×4 k-mesh, light settings) to 5.6 min (44 atoms, 64 k-points) on 16 vCPUs, summing to 23 min.", "r²SCAN+U search for the lowest filling of the orbitals, 2 runs (22 atoms, 2×2×2 k-mesh, spin-polarised, light settings): 83 s to 4.0 min each on 4 vCPUs (Intel Xeon).", "r²SCAN+U relaxation (22 atoms, 4×4×4 k-mesh, spin-polarised, 6 steps): 1.7 min on 16 vCPUs (AMD EPYC).", "r²SCAN+U single point with band energies, 3 runs (22 atoms, spin-polarised): from 59 s (50 k-points, bands at 12 k-points) to 3.4 min (128 k-points, bands at 60 k-points) on 16 vCPUs (Intel Xeon), summing to 5.9 min.", "r²SCAN+U+SOC single point with band energies, 2 runs (22 atoms, 50 k-points): 4.1 min (with a search for the band edges over many further k-points) and 6.0 min (bands at 12 k-points) on 16 vCPUs.", "Together these used 12 vCPU-hours."]}}